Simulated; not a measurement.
{"formula": "MgZnSe2", "space_group": "Pna2_1", "property": "orbital make-up of the electronic states", "method": {"name": "r²SCAN+rVV10, with Löwdin's projections of the states", "program": "our DFT code", "known_error": "In our tests on 61 crystals, our DFT code and VASP agreed within 0.05 eV on a centre and 1 point on a share nine times in ten, but another choice of orbitals often changes a share by 10 to 60% of itself, and typically moves a centre by 0.1 eV, or by 0.3 for an early metal's d and 0.7 for a metal's p."}, "notes": ["Our DFT code projects the states on free atoms' orbitals, made orthogonal by Löwdin's method, and our own script averages over energy, so counts and shares are approximate.", "A shell's centre is the mean energy of the middle 80% of its filled states, over all its element's atoms, and its marks are the means around their 10% and 90% points. Its count includes its share of the bonds, so a formally empty shell has one too.", "In our tests against measurement (in arXiv:1505.05245 and arXiv:2007.11150), r²SCAN put the d states of Zn and Cd 1.6 to 3.2 eV too high.", "Energies are from the valence-band top, and states are counted down to −17 eV. A shell may have gaps between its marks, so its centre is a mean and needn't be a level. Weight in a distant band can pull a mark far out, and the centre too.", "The shares of the highest filled and the lowest empty state are means over any states that are degenerate with them. Those within 0.3 eV can differ, since a flatter band nearby can outweigh that state.", "These states are calculated without spin–orbit coupling, which would split Se 4p.", "The remaining notes are on the crystal's structure and ground state.", "The gap in r²SCAN+rVV10 is typically 20 to 30% too narrow, by our tests."], "caution": "Some of these results are doubtful; see the notes after them.", "values": {"filled_shells": {"Zn 3d": {"electrons_per_atom": 10.0, "centre_eV": -5.98, "lower_mark_eV": -6.1, "upper_mark_eV": -5.6}, "Se 4p": {"electrons_per_atom": 5.3, "centre_eV": -1.91, "lower_mark_eV": -4.2, "upper_mark_eV": -0.6}}, "shares_within_0.3_eV_of_the_valence_band_top_percent": {"Se 4p": 94, "Zn 3d": 4, "the rest": 2}, "shares_within_0.3_eV_of_the_conduction_band_bottom_percent": {"Se 4p": 6, "the rest": 93}, "shares_of_the_highest_filled_state_percent": {"Se 4p": 94, "Zn 3d": 4, "the rest": 1}, "shares_of_the_lowest_empty_state_percent": {"Se 4p": 1, "the rest": 99}}, "structure": {"cell": {"a": 7.081, "b": 8.201, "c": 6.677}, "sites": [["Mg", "4a", 0.0867, 0.1235, 0], ["Zn", "4a", 0.0802, 0.6258, 0.0021], ["Se", "4a", 0.0743, 0.6182, 0.3691], ["Se", "4a", 0.0912, 0.1324, 0.3847]], "relaxed_in": "r²SCAN+rVV10", "starting_structure": "a calculated one from the Alexandria database"}, "ground_state": {"method": "r²SCAN+rVV10", "program": "our DFT code", "energy_above_hull_meV_per_atom": 24, "magnetic_order": "none"}, "notes_on_the_results": {"notes": ["The rest of the states lies in shells that aren't named, such as most elements' outer s, or in no orbital, as between the atoms. At the conduction-band bottom it is so large that the named shells are a poor description. Most metals' empty p shells aren't projected on, so their neighbours' counts and shares take in part of that weight."]}, "run_times": {"this_property": ["Our DFT code, r²SCAN+rVV10 single point with density of states (16 atoms, 48 k-points, 504-point k-mesh for the density of states): 58 s on 16 vCPUs (AMD EPYC)."]}}